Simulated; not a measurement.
{"formula": "Ag2GeTe2S", "space_group": "Cmc2_1", "property": "point defect", "of": {"defect": "Sr on Ag's site"}, "method": {"name": "r²SCAN+rVV10 supercell at one k-point, searched from several starting structures in PBEsol, corrected for its size, and set against HSE06's band edges", "program": "VASP 6.6.1, with our DFT code for the band edges and the permittivity, and pydefect 0.10.1 for the correction"}, "notes": ["Charges from +1 to −1 were calculated, in a supercell of 48 atoms whose images lie 10.0 Å apart. There, at one mean-value k-point, away from Γ, VASP relaxed eleven defect structures with PBEsol, and then, with r²SCAN+rVV10, the best at each charge that the defect held. A relaxation stops, often at its first step in the second functional, once it is predicted to gain under 4 meV more in the first or 8 meV in the second, and that gain is counted. One that runs out of steps may have up to 50 meV left. The size correction (after Kumagai and Oba) uses a static permittivity of 12.4 to 16.2 by axis, from our DFT code's perturbation theory with r²SCAN. That functional gives this crystal a direct gap of only 0.48 eV, so the permittivity is a rough one, from a coarse k-mesh that avoids the points of high symmetry.", "The remaining notes are on the crystal's structure and ground state.", "r²SCAN+rVV10 puts Cu's and Ag's filled d levels too high, so such a compound's gap is typically 0.6 to 1.1 eV too narrow, and can close."], "caution": "Some of these results are doubtful; see the notes after them.", "values": {"host_band_gap_eV": 0.68, "stable_charges": [1, 0, -1], "transition_levels": [{"charges": "+1/0", "above_valence_band_eV": 0.45, "below_conduction_band_eV": 0.23}, {"charges": "0/-1", "above_valence_band_eV": 0.46, "below_conduction_band_eV": 0.22}], "formation_energy_with_fermi_level_at_valence_band_top_eV": {"+1": 1.19, "0": 1.64, "-1": 2.1}, "formation_energy_with_fermi_level_in_mid_gap_eV": 1.53, "growth_for_these_energies": {"favours_the_defect": "most", "chemical_potentials_from_elements_at_0_K_eV": {"Sr": -4.73, "Ag": -0.12}, "in_equilibrium_with": ["the phases into which the crystal would decompose, in its place", "elemental Te", "solid GeS₂ from the Materials Project", "solid GeTe from Alexandria", "solid Ag₈GeTe₆ (structure by analogy)", "solid Sr₂Ge₂S₅ (structure by analogy)"]}, "unpaired_electrons": {"+1": 0, "0": 1, "-1": 0}}, "structure": {"cell": {"a": 13.102, "b": 7.352, "c": 6.824}, "sites": [["Ag", "8b", 0.1386, 0.1679, 0], ["Ge", "4a", 0, 0.355, 0.4977], ["Te", "8b", 0.1633, 0.1932, 0.3988], ["S", "4a", 0, 0.3616, 0.8517]], "relaxed_in": "r²SCAN+rVV10", "starting_structure": "a calculated one from the Alexandria database"}, "ground_state": {"method": "r²SCAN+rVV10", "program": "our DFT code", "energy_above_hull_meV_per_atom": 59, "magnetic_order": "none"}, "notes_on_the_results": {"notes": ["Aligned by the mean electrostatic potential, HSE06's valence-band top lies 0.29 eV below r²SCAN+rVV10's, and its conduction-band bottom 0.16 eV above r²SCAN+rVV10's, whose gap is 0.23 eV with the supercell's settings. These values leave out spin–orbit coupling, which narrows the ground state's gap by 0.03 eV. Unless it is said below, a deep level stays put while those edges move, so its depth changes by that edge's shift.", "At a charge of +1, it has 1 S at 2.87 Å and 4 Te at 3.16 to 3.51 Å, where Ag had 1 S at 2.52 Å and 3 Te at 2.75 to 2.87 Å, and lies 0.6 Å off the site, and one Te atom has moved 0.8 Å away from the defect's site. At a charge of 0, with one unpaired electron and 48% of the atoms' spin on one Ge, one S and one Te, it has 1 S at 2.88 Å and 4 Te at 3.18 to 3.45 Å, where Ag had 1 S at 2.52 Å and 3 Te at 2.75 to 2.87 Å, and lies 0.6 Å off the site, and one Te atom has moved 0.9 Å away from the defect's site. At a charge of −1, it has 1 S at 2.79 Å and 4 Te at 3.23 to 3.59 Å, where Ag had 1 S at 2.52 Å and 3 Te at 2.75 to 2.87 Å, and lies 0.5 Å off the site.", "These energies put the crystal 59 meV per atom above its competing phases of other formulas, so it is taken as level with them, which narrows the chemical potentials' range or fixes them.", "At a charge of 0 the defect can capture a hole from the valence-band top, which frees 0.45 eV. Its luminescence isn't settled, since with the atoms held the charge of +1 didn't stay on the defect, so these numbers are only for information. The atoms then move, by 8.7 amu^½ Å in mass-weighted distance, and give 0.31 eV to phonons, so the emission peaks at 0.14 eV. By the forces that set off that motion, the phonons' mean energy is 13 meV, and so the Huang–Rhys factor is 24. That makes the band 0.15 eV wide at half its height in the cold, and 0.30 eV at 300 K. The two states' parabolas cross 0.02 eV up, which is the classical barrier to capture without light. Any error in HSE06's gap passes into these energies.", "At a charge of −1 at least one starting structure didn't settle, or rearranged the whole cell, and is left out. Not every starting structure settled in the search for a distortion that traps an electron at a charge of +1, so a lower state at a charge of 0 may have been missed.", "No growth is in equilibrium with so unstable a crystal. Its own atoms' chemical potentials are on average 0.06 eV higher than those that are used, and one element's may be many times that, which would shift the formation energies, but not the levels.", "The charge 0 is stable by only 0.01 eV, which is within this method's error, so it may not be stable at all. Only the nearest neighbours are listed, so longer bonds may be left out."], "on_the_method": {"known_error": "Twenty donors' levels were 0.15 eV from measured ones on average, but the seven deeper than 0.1 eV were 0.4 off and the worst 1.4; formation energies were 0.5 eV off for Schottky and Frenkel pairs, nearly all in halides, and a like calculation of neutral oxygen vacancies was 0.8 eV off."}}, "run_times": {"this_property": ["Our DFT code, r²SCAN single point, 2 runs (12 atoms): 17 s (36 k-points) and 28 s (120 k-points) on 4 vCPUs (AMD EPYC).", "Our DFT code, r²SCAN single point with band energies, 2 runs (12 atoms, 72 k-points): 29 s (bands at 22 k-points) and 3.0 min (bands at 86 k-points) on 4 vCPUs (AMD EPYC).", "Our DFT code, HSE06 single point with band energies, 2 runs (12 atoms, 48 k-points): 3.8 min (bands at 4 k-points) and 3.8 min (bands at 5 k-points) on 16 vCPUs (AMD EPYC).", "Our DFT code, HSE06 single point (12 atoms, 48 k-points): 2.4 min on 16 vCPUs (AMD EPYC).", "Our DFT code, r²SCAN single point with band energies (12 atoms, 64 k-points, bands at 4 k-points): 19 s on 4 vCPUs (AMD EPYC).", "Our DFT code, r²SCAN DFPT permittivity and Born charges with their ground state (12 atoms, 36 k-points): 4.6 min on 16 vCPUs (AMD EPYC).", "Our DFT code, r²SCAN DFPT Γ-point phonons with their ground state (12 atoms, 36 k-points): 36 min on 16 vCPUs (AMD EPYC).", "pydefect, finite-size charge corrections, 12 runs: 2 to 3 s each on 4 vCPUs, summing to 31 s.", "Its runs, timed or not, include those on the perfect crystal, and any on an element, but not those behind its hull of competing phases."]}}